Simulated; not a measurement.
{"formula": "BaMg2Zn2", "space_group": "I4/mmm", "property": "electric field gradients and quadrupole couplings", "method": {"name": "r²SCAN", "program": "dft", "known_error": "In our tests on 74 crystals, 83 quadrupole couplings of various elements lay typically 10% from the measured ones, and within 25% four times in five, though small ones can be far off."}, "notes": ["The gradients are for atoms at rest. Vzz is the tensor's principal value of largest size. A coupling is the size of eQVzz/h, for the isotope's tabulated quadrupole moment Q (Stone, IAEA, INDC(NDS)-0833, 2021)."], "caution": "Some of these results are doubtful; see the notes after them.", "values": {"sites": {"Ba": {"Vzz_1e21_V_per_m2": 2.76, "asymmetry": 0.0, "isotope": "137Ba", "quadrupole_coupling_size_MHz": 15.7, "highest_NQR_line_MHz": 7.87}, "Mg": {"Vzz_1e21_V_per_m2": -0.55, "asymmetry": 0.0, "isotope": "25Mg", "quadrupole_coupling_size_MHz": 2.65, "highest_NQR_line_MHz": 0.794}, "Zn": {"Vzz_1e21_V_per_m2": -2.48, "asymmetry": 0.0, "Vzz_axis": "along c (towards a neighbouring Zn)", "isotope": "67Zn", "quadrupole_coupling_size_MHz": 7.31, "highest_NQR_line_MHz": 2.19}}}, "structure": {"cell": {"a": 4.547, "c": 12.581}, "sites": [["Ba", "2a", 0, 0, 0], ["Mg", "4d", 0, 0.5, 0.25], ["Zn", "4e", 0, 0, 0.3915]], "relaxed_in": "r²SCAN", "starting_structure": "a calculated one from the Open Quantum Materials Database"}, "ground_state": {"method": "r²SCAN", "program": "dft", "energy_above_hull_meV_per_atom": 23, "magnetic_order": "none"}, "notes_on_the_results": {"notes": ["At Ba and Mg, a coarser mesh of k-points may change the gradient by up to a quarter, or by 0.04 × 10²¹ V/m² where it is small."]}, "run_times": {"this_property": ["r²SCAN single point with electric field gradients, 2 runs (5 atoms): 14 s (1,600 k-points) and 22 s (3,087 k-points) on 4 vCPUs (AMD EPYC)."]}}